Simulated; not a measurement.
{"formula": "Ca2Rh5AgB2", "space_group": "P4/mbm", "property": "orbital make-up of the electronic states", "method": {"name": "r²SCAN, with Löwdin's projections of the states", "program": "our DFT code", "known_error": "In our tests on 61 crystals, our DFT code and VASP agreed within 0.05 eV on a centre and 1 point on a share nine times in ten, but another choice of orbitals often changes a share by 10 to 60% of itself, and typically moves a centre by 0.1 eV, or by 0.3 for an early metal's d and 0.7 for a metal's p."}, "notes": ["Our DFT code projects the states on free atoms' orbitals, made orthogonal by Löwdin's method, and our own script averages over energy, so counts and shares are approximate.", "A shell's centre is the mean energy of the middle 80% of its filled states, over all its element's atoms, and its marks are the means around their 10% and 90% points. Its count includes its share of the bonds, so a formally empty shell has one too.", "Energies are from the Fermi level, and states are counted down to −12 eV, or −17 for B 2p. A shell may have gaps between its marks, so its centre is a mean and needn't be a level. Weight in a distant band can pull a mark far out, and the centre too.", "Densities of states are of both spins, and are converged to about 5%, except beside narrow peaks and in dips. Those at the Fermi level are averaged over about 0.1 eV, so beside a steep edge they take in its tail.", "The rest of the states lies in shells that aren't named, such as most elements' outer s, or in no orbital, as between the atoms. Most metals' empty p shells aren't projected on, so their neighbours' counts and shares take in part of that weight.", "The empty d shell of Ca is projected on for the shares, and not for the counts.", "The d shell of Ca is wide enough to take in part of the neighbours' states, so its weight at the Fermi level can be too high."], "values": {"filled_shells": {"Rh 4d": {"electrons_per_atom": 8.5, "centre_eV": -2.41, "lower_mark_eV": -4.9, "upper_mark_eV": -0.8}, "Ag 4d": {"electrons_per_atom": 9.8, "centre_eV": -4.46, "lower_mark_eV": -5.3, "upper_mark_eV": -2.4}, "B 2p": {"electrons_per_atom": 2.4, "centre_eV": -4.13, "lower_mark_eV": -5.7, "upper_mark_eV": -1.3}}, "states_at_the_fermi_level_per_eV_per_atom": 0.4, "mean_states_per_eV_per_atom_in_ranges_from_the_fermi_level": {"−1.5 to 0 eV": 0.99, "−0.3 to 0 eV": 0.44, "0 to 0.3 eV": 0.38, "0 to 1.5 eV": 0.32}, "shares_at_the_fermi_level_percent": {"Rh 4d": 68, "B 2p": 9, "Ca 3d": 5, "Ag 4d": 3, "the rest": 15}, "states_at_the_fermi_level_per_eV_per_atom_of_its_element": {"Ca 3d": 0.1, "Rh 4d": 0.55, "Ag 4d": 0.13, "B 2p": 0.18}}, "structure": {"cell": {"a": 9.795, "c": 3.009}, "sites": [["Ca", "4g", 0.1777, 0.6777, 0], ["Rh", "2c", 0, 0.5, 0.5], ["Rh", "8j", 0.0697, 0.2295, 0.5], ["Ag", "2a", 0, 0, 0], ["B", "4g", 0.3775, 0.8775, 0]], "relaxed_in": "r²SCAN", "starting_structure": "a calculated one from the Alexandria database"}, "ground_state": {"method": "r²SCAN", "program": "our DFT code", "energy_above_hull_meV_per_atom": 75, "magnetic_order": "none"}, "notes_on_the_results": {"notes": ["Within 1.5 eV of the Fermi level the density of states, per eV and atom and averaged over about 0.1 eV, is highest (1.73) at −1.20 eV. It stays above half of that from −2.28 to −0.63 eV, which reaches beyond those 1.5 eV. Within 1.5 eV of the Fermi level it is lowest (0.19) at the upper end of that range."]}, "run_times": {"this_property": ["Our DFT code, r²SCAN single point with density of states, 2 runs (20 atoms, 192 k-points, 1,078-point k-mesh for the density of states): 43 to 50 s each on 16 vCPUs (Intel Xeon).", "Of these, the runs added for the analysis of the shells (methods run: r²SCAN) used 11 vCPU-minutes.", "Of these, the runs added for the analysis of the Fermi level (methods run: r²SCAN) used 13 vCPU-minutes.", "A calculation may also rest on runs that weren't added for it."]}}